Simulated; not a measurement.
{"step": "CH3CHCH2* → CH3CHCH* + H*", "face": "Ni₂Al₃(10-11)", "about": "Part of a network of reactions for the thermal atomic layer deposition of Ni2Al3 on itself. The slab was cut from the crystal at rev-vdW-DF2's lattice (a = 4.023, c = 4.895 Å), and is 8.5 Å thick, with its lowest 56% of atoms held and Al outermost. In rev-vdW-DF2 it had the lowest surface energy of 27 endings of 9 low-index faces that aren't polar, each in its smallest cell, at chemical potentials midway between those of the film's equilibria with its two neighbouring solids. In rev-vdW-DF2's tests of this slab with Cl, CO and an adatom, a finer k-mesh than the energies' moved an energy of adsorption by up to 0.01 eV (0.9%), a wider cell (where the site was the same) by 0.01 eV (0.9%), and more held layers by 0.04 eV (2.9%), where the percentages are of those energies' mean size.", "method": "Plane-wave PAW DFT in our DFT code. rev-vdW-DF2 made the structures and vibrations, from starts that learned potentials proposed, and r²SCAN+rVV10, optB88-vdW and RPBE are single points on those structures. optB88-vdW is close kin to rev-vdW-DF2, so their agreement shows little, and RPBE has no dispersion, so it binds large fragments too weakly. A star marks what is adsorbed. Each fragment is alone in its cell on a clean face, where a film that grows is crowded and rough. Energies are electronic, with no zero-point energy unless they say so. The slab is Al60Ni30, with its lowest 50 atoms held, in a cell of 1.21 nm² by 27.5 Å, with a dipole correction. Its k-mesh is 2×2 shifted for structures and 3×3 for energies, which are extrapolated from a Gaussian smearing of 0.2 eV. Each energy had a search for lower electronic states. rev-vdW-DF2's also tested for a magnet, and the other methods have spin only where it found one. Wavenumbers are with the slab held still, so by the reduced mass the stretch of a bond to one of its atoms is too low, by up to about half where that atom is much the lighter. Reactants and products are each at their lowest found, and apart, from runs that aren't among those timed here. Free molecules and solids were relaxed in rev-vdW-DF2 too, in cells and meshes of their own, and each method has one cutoff for them and the slab. Atoms count as bonded within 1.22 times the sum of their covalent radii plus 0.1 Å, and hollows of different stacking aren't told apart.", "search": "The learned potential PET-MAD began 18 scans and 40 guesses with the bonds half made, and refined the lowest, which it also tried at 24 other places. Another learned potential climbed from 32 copies of the lowest tops. DFT tried 4 of the lowest paths, and a lower one may exist. Moves between sites and conformers are taken to be faster than the step. One calculator jumped between all these structures, which is the likely cause of any warning on its trajectory's energy.", "known_errors": ["Against 15 barriers of small molecules on Ru, Rh, Ir and NiAl, derived from measurements (three are those of functionals that match molecular beams, one of them RPBE), the mean absolute error was 0.41 eV (46% of the mean size) in rev-vdW-DF2, 0.50 (55%) in r²SCAN+rVV10, 0.35 (39%) in optB88-vdW and 0.16 (18%) in RPBE. On average rev-vdW-DF2 put the 7 from the gas 0.56 eV (77%) too low, the 5 splittings on the surface 0.29 eV (31%) too low and the 3 recombinations 0.28 eV (22%) too high. In rev-vdW-DF2, 29 differences between them of over 0.2 eV (0.87 on average) were 58% off, and 86% had the right sign. So rev-vdW-DF2 missed our pass mark (0.2 eV and 25%, with differences under 50% off and 85% right in sign). RPBE met it. Trends between faces are barely tested. No measured case had a halogen, a precursor or a large ligand, or was on Mo or a silicide.", "A random 162 steps were searched again on PET-MAD alone, about three times as hard and from another seed. In rev-vdW-DF2 its top was over 0.1 eV lower (about 14% of a typical barrier) in 24, and that much higher in 11. Only 10 of the lower ones were converged saddles that lead to the products, and those were at most 0.5 eV lower.", "As a test of the program alone, VASP made r²SCAN+rVV10 single points on the same structures for 1099 steps of smaller fragments without spin. Its barriers differed from our DFT code's by a mean 0.004 eV (0.6% of their mean size), and by at most 0.03."], "outcome": "The top is a saddle that was converged on DFT's forces, with a negative curvature along its mode. DFT relaxations from its two sides gave the structures before and after it. Those could stop at 0.05 eV/Å, so either may be a shelf and no true minimum.", "top_above_the_reactants_eV": {"rev-vdW-DF2": 1.28, "r²SCAN+rVV10": 1.33, "optB88-vdW": 1.29, "RPBE": 1.32, "range": "0.05 eV, 4% of their mean size (0.05 eV without RPBE)"}, "top_above_the_free_molecule_eV": {"rev-vdW-DF2": -0.29, "r²SCAN+rVV10": -0.33, "optB88-vdW": -0.35, "RPBE": 0.38, "range": "0.73 eV, 216% of their mean size (0.06 eV without RPBE)", "signs": "differ, but only by RPBE's"}, "reaction_energy_eV": {"rev-vdW-DF2": 0.39, "r²SCAN+rVV10": 0.36, "optB88-vdW": 0.35, "RPBE": 0.58, "range": "0.23 eV, 55% of their mean size (0.04 eV without RPBE)", "signs": "agree"}, "rates": {"about": "By transition-state theory, at kT/h over the highest in free energy of the top and the two sides, with no tunnelling, diffusion or count of equivalent paths. Where two fragments meet, a constant is per site, and is to be multiplied by both coverages. The adsorbate's atoms vibrate harmonically on a rigid slab, with imaginary modes and those under 50 cm⁻¹ raised to that, which understates the entropy of what is loosely bound.", "°C": [200, 300, 400], "forward": {"rev-vdW-DF2_zero_point_change_to_the_top_eV": -0.18, "rev-vdW-DF2_prefactor_over_the_top_at_300_°C_per_s": "1.4e+13", "log10_rate_constant_per_s": {"rev-vdW-DF2": [1.3, 3.4, 5.0], "r²SCAN+rVV10": [0.7, 3.0, 4.6], "optB88-vdW": [1.2, 3.4, 4.9], "RPBE": [0.9, 3.1, 4.7], "range": [0.6, 0.4, 0.4], "range_without_RPBE": [0.6, 0.4, 0.4]}}, "backward": {"rev-vdW-DF2_zero_point_change_to_the_top_eV": -0.02, "rev-vdW-DF2_prefactor_over_the_top_at_300_°C_per_s": "2.1e+13", "log10_rate_constant_per_s": {"rev-vdW-DF2": [4.0, 5.7, 6.9], "r²SCAN+rVV10": [3.2, 5.0, 6.3], "optB88-vdW": [3.5, 5.3, 6.5], "RPBE": [5.6, 7.0, 8.0], "range": [2.4, 2.0, 1.7], "range_without_RPBE": [0.8, 0.7, 0.6]}}, "from_the_gas": {"about": "Of an ideal gas that is trapped at every collision, and then either leaves or takes this step, on 15 sites a nm².", "collisions_per_site_and_s_at_10_Pa": [12000.0, 11000.0, 10000.0], "log10_chance_per_collision": {"rev-vdW-DF2": [-0.2, -0.6, -1.0], "r²SCAN+rVV10": [-0.1, -0.4, -0.8], "optB88-vdW": [-0.1, -0.3, -0.7], "RPBE": [-7.0, -6.4, -6.0], "range": [6.9, 6.1, 5.3], "range_without_RPBE": [0.1, 0.3, 0.3]}}}, "in_rev-vdW-DF2": {"apart": {"CH3CHCH2*": "C to 1 Al (×2)", "CH3CHCH*": "C to 2 Al; C to 1 Al", "H*": "H to 1 Al"}, "along_the_path": {"before": {"eV_against_the_top_on_the_structures_mesh": -1.27, "parting_C1–H2_Å": 1.11, "bonded": "C to 1 Al (×2)"}, "top": {"eV_against_the_top_on_the_structures_mesh": 0.0, "parting_C1–H2_Å": 1.83, "bonded": "C to 1 Al (×2); H to 1 Al"}, "after": {"eV_against_the_top_on_the_structures_mesh": -0.65, "parting_C1–H2_Å": 3.0, "bonded": "C to 2 Al; H to 1 Al"}}, "at_the_top": {"bonds_to_the_slab_Å": {"C1–Al(s)": [2.02], "H2–Al(s)": [1.7], "C4–Al(s)": [2.24]}, "own_bonds_Å": {"C1–H3": 1.1, "C1–C4": 1.41, "C4–H5": 1.11, "C4–C6": 1.51, "C6–H7": 1.1, "C6–H8": 1.1, "C6–H9": 1.1}, "bader_charge_e": -1.53, "bader_charges_e": {"C1": -0.61, "H2": -0.55, "H3": 0.03, "C4": -0.41, "H5": -0.02, "C6": 0.03, "H7": -0.01, "H8": -0.0, "H9": 0.0}, "work_function_eV": {"clean": 3.87, "with_it": 3.82}, "largest_move_of_a_slab_atom_Å": 0.32, "wavenumbers_cm-1": "735i 72 115 137 217 221 301 364 559 647 695 805 931 992 1004 1138 1158 1353 1355 1429 1435 1458 2793 2916 2974 2997 3001", "structure_Å": "C1 0.00 0.00 2.05; H2 -0.59 1.68 1.64; H3 -0.63 0.25 2.91; C4 1.40 0.00 2.22; H5 1.84 -0.96 1.85; C6 2.09 0.59 3.43; H7 3.18 0.44 3.39; H8 1.72 0.14 4.36; H9 1.91 1.67 3.48; Al(s) -0.59 -0.58 0.21; Al(s) -1.12 2.28 0.14; Al(s) 2.21 0.33 0.16"}}, "notes": ["No barrier was sought between the gas and its adsorbed state."], "run_times": ["a search for a fragment's poses with the learned potential PET-MAD (99 atoms): 471 s on 16 vCPUs (AMD EPYC).", "a search for a step's saddles with the learned potential PET-MAD (99 atoms): 1,729 s on 16 vCPUs (Intel Xeon).", "rev-vdW-DF2 search for a saddle and its ends in our DFT code, with the learned potential PET-MAD choosing the steps, 2 runs (99 atoms): 510 to 770 s each on 16 vCPUs (AMD EPYC).", "rev-vdW-DF2 relaxation of a slab in our DFT code (90 atoms): 31 s on 16 vCPUs (AMD EPYC).", "rev-vdW-DF2 single point on a slab in our DFT code, with a search for lower electronic states, 3 runs (90 to 99 atoms): 22 to 587 s each on 16 vCPUs (AMD EPYC, Intel Xeon).", "r²SCAN+rVV10 single point on a slab in our DFT code, with a search for lower electronic states, 2 runs (90 to 99 atoms): 173 to 209 s each on 16 vCPUs (AMD EPYC, Intel Xeon).", "optB88-vdW single point on a slab in our DFT code, with a search for lower electronic states, 2 runs (90 to 99 atoms): 59 to 123 s each on 16 vCPUs (AMD EPYC, Intel Xeon).", "RPBE single point on a slab in our DFT code, with a search for lower electronic states, 2 runs (90 to 99 atoms): 120 to 205 s each on 16 vCPUs (Intel Xeon).", "searches for saddles and their ends with a learned potential, and not DFT (99 atoms): 15 s on one shared H100.", "rev-vdW-DF2 force constants of an adsorbate by finite differences in our DFT code, 2 runs (99 atoms): 730 to 798 s each on 16 vCPUs (AMD EPYC, Intel Xeon)."]}